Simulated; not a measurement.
{"material": "Ir(111) on CoSi₂(111) (fluorite structure)", "family": "metal films on ceramics with which they would react", "design": {"metal": "Ir(111)", "substrate": "CoSi2(111)"}, "interface": "Ir(111) on CoSi₂(111) (fluorite structure)", "metal_structure": "fcc", "model": "A clean film on a clean face, at 0 K. It is strained to a common cell with at least six of its atoms to a layer, and never to a smaller one or a multiple of that, even where the two lattices match, so it usually meets the face at many different sites. The work of adhesion is the work to part them, or twice the metal's surface energy if that is less. The contact angle follows from it by the Young–Dupré equation.", "method": "r²SCAN+rVV10 with PAW at 450 eV, in the DFT code. The learned potential PET-MAD searched for the face's reconstruction and the film's placing, and DFT relaxed the lowest that it found, with the ceramic's lower half held and the film's outer layers rigid. There is no dipole correction. Each material's crystal and surface energy, and an insulator's band edges, were calculated once beforehand, and aren't among this design's timed runs.", "check_against_measurements": {"summary": "This method failed its check. On 45 pairs that would react, changes in the work of adhesion were 1.3 J/m² from those of liquid drops, mostly read at second hand, where 0.45 was allowed and predicting none gives 0.94. Under half of the large changes had the right sign. The drops' works were divided by 0.78, for temperature. A real drop lies on the products of its reaction, while this film lies on the unreacted crystal. The angle was not scored, and the height and any barrier are unchecked.", "properties": {}}, "work_of_adhesion_J_per_m2": 4.45, "work_to_part_J_per_m2": 4.45, "work_to_part_before_sides_relax_J_per_m2": 4.82, "work_to_part_by_PET_MAD_J_per_m2": 3.54, "given_back_as_sides_relax_J_per_m2": {"film": 0.14, "ceramic": 0.23}, "contact_angle_degrees": 58, "metal_surface_energy_J_per_m2": 2.91, "ceramic_surface_energy_mean_of_both_faces_J_per_m2": 1.98, "first_layer_above_highest_ceramic_atom_angstrom": 1.92, "first_layer_to_nearest_ceramic_atom": {"Ir–Si": {"least_angstrom": 2.26, "mean_angstrom": 2.42, "film_atoms": 13, "film_atoms_near_the_least": 12, "near_means_within_angstrom": 0.35}, "Ir–Co": {"least_angstrom": 2.72, "mean_angstrom": 2.82, "film_atoms": 13, "film_atoms_near_the_least": 12, "near_means_within_angstrom": 0.35}}, "in_the_top_angstrom_of_a_cell_of_the_bare_face": "1 Si and 1 Co", "area_angstrom2": 85.4, "film_principal_strains": [0.0158, 0.0158], "angle_as_laid_between_film_shortest_in_plane_bond_and_face_shortest_repeat_degrees": 5.2, "k_mesh": [3, 3, 1], "crystals": ["CoSi₂ is indexed in Fm-3m, with a = 5.308 Å, as DFT relaxed it. It started from the Crystallography Open Database's entry 1008148, which PET-MAD relaxed first."], "structure_relaxed_by_PET_MAD": {"cell_angstrom": [[-1.877, 9.751, 0.0], [-7.506, -6.501, 0.0], [0.0, 0.0, 27.064]], "elements": ["Si", "Si", "Si", "Si", "Si", "Si", "Si", "Co", "Co", "Co", "Co", "Co", "Co", "Co", "Si", "Si", "Si", "Si", "Si", "Si", "Si", "Si", "Si", "Si", "Si", "Si", "Si", "Si", "Co", "Co", "Co", "Co", "Co", "Co", "Co", "Si", "Si", "Si", "Si", "Si", "Si", "Si", "Si", "Si", "Si", "Si", "Si", "Si", "Si", "Co", "Co", "Co", "Co", "Co", "Co", "Co", "Si", "Si", "Si", "Si", "Si", "Si", "Si", "Ir", "Ir", "Ir", "Ir", "Ir", "Ir", "Ir", "Ir", "Ir", "Ir", "Ir", "Ir", "Ir", "Ir", "Ir", "Ir", "Ir", "Ir", "Ir", "Ir", "Ir", "Ir", "Ir", "Ir", "Ir", "Ir", "Ir", "Ir", "Ir", "Ir", "Ir", "Ir", "Ir", "Ir", "Ir", "Ir", "Ir", "Ir", "Ir", "Ir", "Ir", "Ir", "Ir", "Ir", "Ir", "Ir", "Ir", "Ir", "Ir", "Ir", "Ir", "Ir"], "positions_angstrom": [[-3.748, 2.173, 5.5], [-1.872, 5.423, 5.5], [-7.501, 2.173, 5.5], [-1.872, -1.078, 5.5], [-7.501, -4.328, 5.5], [-5.625, -1.078, 5.5], [-5.625, 5.423, 5.5], [-5.623, 1.09, 6.154], [-3.746, 4.341, 6.154], [-1.869, 7.591, 6.154], [-3.746, -2.16, 6.154], [-1.869, 1.09, 6.154], [-7.499, -2.16, 6.154], [-7.499, 4.341, 6.154], [-7.498, 0.007, 6.939], [-5.622, 3.257, 6.939], [-3.745, 6.508, 6.939], [-5.622, -3.243, 6.939], [-3.745, 0.007, 6.939], [-1.869, 3.257, 6.939], [-7.498, -6.494, 6.939], [-5.63, 1.084, 8.44], [-3.753, 4.334, 8.44], [-1.876, 7.584, 8.44], [-3.753, -2.167, 8.44], [-1.876, 1.084, 8.44], [-7.506, -2.167, 8.44], [-7.506, 4.334, 8.44], [-7.506, 0.0, 9.237], [-5.63, 3.25, 9.237], [-3.753, 6.501, 9.237], [-5.63, -3.25, 9.237], [-3.753, 0.0, 9.237], [-1.877, 3.25, 9.237], [0.0, 0.0, 9.237], [-3.762, 2.161, 10.05], [-1.874, 5.421, 9.95], [-7.505, 2.182, 10.052], [-1.874, -1.082, 10.078], [-7.507, -4.333, 9.953], [-5.626, -1.084, 9.95], [-5.616, 5.413, 10.051], [-7.48, 0.016, 11.468], [-5.625, 3.249, 11.53], [-3.739, 6.516, 11.536], [-5.622, -3.283, 11.471], [-3.742, -0.018, 11.535], [-1.901, 3.26, 11.469], [-1.894, 9.747, 11.536], [-3.833, 2.12, 12.463], [-1.838, 5.417, 12.189], [-7.501, 2.26, 12.464], [-1.875, -1.088, 12.579], [-7.524, -4.309, 12.194], [-5.644, -1.118, 12.19], [-5.548, 5.366, 12.467], [-5.732, 0.965, 13.011], [-3.598, 4.305, 13.01], [-1.745, 7.484, 12.938], [-3.895, -2.228, 12.934], [-1.855, 1.234, 12.929], [-7.505, -2.167, 13.02], [-7.55, 4.48, 13.014], [-8.389, 3.478, 14.969], [-9.532, 5.969, 14.849], [-11.119, 3.716, 15.06], [-12.67, 1.529, 15.058], [-6.754, 5.776, 14.907], [-10.72, 8.526, 14.843], [-12.276, 6.216, 14.908], [-13.831, 4.012, 14.97], [-7.911, 8.276, 14.847], [-10.002, 1.276, 15.058], [-13.449, 8.779, 14.968], [-7.512, 13.008, 14.925], [-9.133, 10.776, 14.908], [-6.935, 4.171, 17.171], [-8.092, 6.678, 17.124], [-9.658, 4.419, 17.177], [-11.265, 2.173, 17.278], [-12.87, -0.058, 17.218], [-9.246, 9.168, 17.124], [-10.825, 6.924, 17.125], [-12.394, 4.678, 17.22], [-6.507, 8.941, 17.176], [-10.407, 11.648, 17.217], [-11.999, 9.408, 17.174], [-13.575, 7.174, 17.169], [-7.654, 11.424, 17.17], [-5.493, 4.841, 19.35], [-6.648, 7.341, 19.35], [-8.235, 5.091, 19.35], [-9.823, 2.84, 19.35], [-11.411, 0.59, 19.35], [-7.802, 9.841, 19.35], [-9.39, 7.591, 19.35], [-10.978, 5.341, 19.35], [-12.566, 3.09, 19.35], [-8.957, 12.341, 19.35], [-10.545, 10.091, 19.35], [-12.133, 7.841, 19.35], [-13.721, 5.591, 19.35], [-8.38, 3.507, 21.564], [-9.534, 6.007, 21.564], [-11.122, 3.757, 21.564], [-12.71, 1.507, 21.564], [-6.792, 5.757, 21.564], [-10.689, 8.508, 21.564], [-12.277, 6.257, 21.564], [-13.865, 4.007, 21.564], [-7.947, 8.258, 21.564], [-9.968, 1.257, 21.564], [-13.432, 8.758, 21.564], [-7.514, 13.008, 21.564], [-9.102, 10.758, 21.564]]}, "structure_relaxed_by_DFT": {"cell_angstrom": [[-1.877, 9.751, 0.0], [-7.506, -6.501, 0.0], [0.0, 0.0, 27.064]], "elements": ["Si", "Si", "Si", "Si", "Si", "Si", "Si", "Co", "Co", "Co", "Co", "Co", "Co", "Co", "Si", "Si", "Si", "Si", "Si", "Si", "Si", "Si", "Si", "Si", "Si", "Si", "Si", "Si", "Co", "Co", "Co", "Co", "Co", "Co", "Co", "Si", "Si", "Si", "Si", "Si", "Si", "Si", "Si", "Si", "Si", "Si", "Si", "Si", "Si", "Co", "Co", "Co", "Co", "Co", "Co", "Co", "Si", "Si", "Si", "Si", "Si", "Si", "Si", "Ir", "Ir", "Ir", "Ir", "Ir", "Ir", "Ir", "Ir", "Ir", "Ir", "Ir", "Ir", "Ir", "Ir", "Ir", "Ir", "Ir", "Ir", "Ir", "Ir", "Ir", "Ir", "Ir", "Ir", "Ir", "Ir", "Ir", "Ir", "Ir", "Ir", "Ir", "Ir", "Ir", "Ir", "Ir", "Ir", "Ir", "Ir", "Ir", "Ir", "Ir", "Ir", "Ir", "Ir", "Ir", "Ir", "Ir", "Ir", "Ir", "Ir", "Ir", "Ir"], "positions_angstrom": [[-3.748, 2.173, 5.5], [-1.872, 5.423, 5.5], [-7.501, 2.173, 5.5], [-1.872, -1.078, 5.5], [-7.501, -4.328, 5.5], [-5.625, -1.078, 5.5], [-5.625, 5.423, 5.5], [-5.623, 1.09, 6.154], [-3.746, 4.341, 6.154], [-1.869, 7.591, 6.154], [-3.746, -2.16, 6.154], [-1.869, 1.09, 6.154], [-7.499, -2.16, 6.154], [-7.499, 4.341, 6.154], [-7.498, 0.007, 6.939], [-5.622, 3.257, 6.939], [-3.745, 6.508, 6.939], [-5.622, -3.243, 6.939], [-3.745, 0.007, 6.939], [-1.869, 3.257, 6.939], [-7.498, -6.494, 6.939], [-5.63, 1.084, 8.44], [-3.753, 4.334, 8.44], [-1.876, 7.584, 8.44], [-3.753, -2.167, 8.44], [-1.876, 1.084, 8.44], [-7.506, -2.167, 8.44], [-7.506, 4.334, 8.44], [-7.506, 0.0, 9.237], [-5.63, 3.25, 9.237], [-3.753, 6.501, 9.237], [-5.63, -3.25, 9.237], [-3.753, 0.0, 9.237], [-1.877, 3.25, 9.237], [0.0, 0.0, 9.237], [-3.773, 2.159, 10.069], [-1.876, 5.418, 9.923], [-7.503, 2.188, 10.07], [-1.877, -1.083, 10.09], [-7.507, -4.333, 9.925], [-5.63, -1.084, 9.924], [-5.612, 5.404, 10.07], [-7.474, 0.034, 11.454], [-5.63, 3.251, 11.523], [-3.75, 6.529, 11.529], [-5.618, -3.296, 11.455], [-3.731, -0.016, 11.528], [-1.923, 3.261, 11.454], [-1.903, 9.74, 11.529], [-3.843, 2.126, 12.496], [-1.831, 5.421, 12.153], [-7.498, 2.266, 12.498], [-1.876, -1.083, 12.673], [-7.533, -4.296, 12.157], [-5.65, -1.125, 12.155], [-5.549, 5.36, 12.502], [-5.734, 0.934, 13.008], [-3.571, 4.321, 13.01], [-1.733, 7.466, 12.939], [-3.924, -2.23, 12.935], [-1.849, 1.265, 12.935], [-7.508, -2.166, 13.0], [-7.584, 4.498, 13.008], [-8.374, 3.472, 14.964], [-9.528, 5.974, 14.845], [-11.123, 3.7, 15.037], [-12.662, 1.529, 15.037], [-6.756, 5.772, 14.902], [-10.717, 8.514, 14.842], [-12.279, 6.215, 14.903], [-13.839, 4.025, 14.966], [-7.922, 8.274, 14.845], [-10.012, 1.282, 15.037], [-13.462, 8.766, 14.965], [-7.513, 13.006, 14.875], [-9.132, 10.776, 14.901], [-6.932, 4.166, 17.139], [-8.089, 6.671, 17.095], [-9.666, 4.42, 17.141], [-11.266, 2.171, 17.24], [-12.864, -0.068, 17.182], [-9.245, 9.172, 17.094], [-10.834, 6.92, 17.094], [-12.406, 4.675, 17.182], [-6.507, 8.933, 17.141], [-10.403, 11.657, 17.181], [-11.994, 9.411, 17.141], [-13.582, 7.172, 17.139], [-7.654, 11.428, 17.138], [-5.491, 4.838, 19.306], [-6.646, 7.338, 19.306], [-8.234, 5.088, 19.306], [-9.822, 2.838, 19.306], [-11.41, 0.588, 19.306], [-7.801, 9.838, 19.306], [-9.389, 7.588, 19.306], [-10.977, 5.338, 19.306], [-12.565, 3.088, 19.306], [-8.956, 12.339, 19.306], [-10.544, 10.089, 19.306], [-12.132, 7.838, 19.306], [-13.719, 5.588, 19.306], [-8.378, 3.505, 21.52], [-9.533, 6.005, 21.52], [-11.121, 3.755, 21.52], [-12.709, 1.504, 21.52], [-6.79, 5.755, 21.52], [-10.688, 8.505, 21.52], [-12.276, 6.255, 21.52], [-13.864, 4.005, 21.52], [-7.945, 8.255, 21.52], [-9.966, 1.254, 21.52], [-13.431, 8.755, 21.52], [-7.512, 13.006, 21.52], [-9.1, 10.755, 21.52]]}, "notes_on_the_results": {"warnings": ["The ceramic itself would cleave for less than the work of adhesion, at 3.95 J/m².", "By PET-MAD's energies of known phases, these two would react, by 0.32 eV an atom. This is their contact before any new phase has grown."]}, "run_times": ["search of a film's placings with PET-MAD (115 atoms): 76 s on 16 vCPUs (Intel Xeon).", "r²SCAN+rVV10 relaxation of a slab, 5 runs (52 to 115 atoms): 51 to 409 s each on 16 vCPUs (Intel Xeon)."]}